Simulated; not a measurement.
{"film": "amorphous In–Ga–Zn oxide (In:Ga:Zn = 3:1:1)", "defect": "none", "method": "Plane-wave PAW DFT in VASP 6.6.1, with the potentials In_d, Ga_d_GW, Zn, O and H, at 450 eV, in a periodic amorphous cell of about 72 metal atoms, made self-consistent at the one k-point (¼, ¼, ¼). Each run begins with a rough one in PBEsol, which in a charged cell gives a BRMIX warning, as it starts from neutral atoms. Every run is a single point at a structure that r²SCAN relaxed in our DFT code, in a cell that a learned potential had quenched. The O K edge is the absorption of X-rays by one O's 1s electron, in the dipole approximation, as the mean of three polarisations. The cell is made self-consistent, without spin, with a whole 1s electron or half of one taken from that O and from the cell, in the meta-GGA r²SCAN or LAK. With that density held, the empty levels are found at four special k-points. A line's energy is its level, plus the cost in total energy of the whole hole in the same functional, plus one constant for each method, which puts crystalline ZnO's highest peak at 537.6 eV, the median of seven published spectra, which span 1.1 eV. Lines are Gaussians, 1 eV wide at half height, and there are no vibrations or excitations of a second electron. Everything is for 528 to 548 eV. The edge is where the cross-section first reaches 0.25 Mb, the mean energy is weighted by it, and a peak is a maximum that stands out by 3% of the highest. An initial-state shift is the depth of r²SCAN's 1s level with no hole, less the mean in the perfect cell. The O were drawn at random. In, Ga and Zn count as bonded to O within 2.65, 2.35 and 2.5 Å, and to H within 2.45, 2.2 and 2.25, and H to O within 1.3.", "film's_making": "The film is modelled by 8 cubic, periodic and stoichiometric cells of 168 atoms, with no surface and no hydrogen of their own. A learned potential cooled each from a melt, at 10 K/ps from 1,900 to 700 K, at no pressure. r²SCAN relaxed the cells to zero pressure, though a cube keeps a shear stress of about 1 GPa, and aged them: it put a vacancy (neutral, and +2) or a proton at each O, or a hydride beside each metal atom, relaxed, undid that and relaxed again, and kept any form that was over 0.04 eV lower with no O–O or metal–metal bond. A wider search can still find lower ones. A sputtered or ALD film isn't made so, and its structure may differ.", "known_errors": "At three sites in r²SCAN with a whole hole, a 3×3×3 mesh in place of the four k-points changed the cross-section by 1% on average, and moved the edge and peaks by at most 0.1 eV, though a faint peak can come or go. No larger cell was tried, and no second code has repeated a spectrum.", "lab_check": "Six measured peaks of crystalline β-Ga₂O₃, In₂O₃ and Mg(OH)₂ were compared with our nearest ones. On the scale that we had fixed beforehand, from the highest peaks of ZnO and MgO, r²SCAN's with a whole hole were 1.0 eV off on average, or 30% of the peaks' spacing, which misses our bar of 15%. That matched different peaks of MgO, so after seeing the spectra we set the scale here on ZnO alone. On it the miss is 0.5 eV (15%) with a whole hole in either functional, which is no fresh test. Half a hole does as well on the oxides, but gives no separate first peak in the hydroxide. The heights weren't checked, and we found no measured spectrum of a film like these or of a defect.", "series": "O K edges: perfect cells of amorphous In–Ga–Zn oxide (In:Ga:Zn = 3:1:1)", "cell": {"name": "cell 4", "atoms": "In42 Ga14 Zn14 O98", "side_Å": 13.01, "film's_density_g/cm³": 6.27}, "atoms": [{"O": "atom 77", "neighbours_(and_how_many_O_each_metal_has)": "Ga at 1.83 Å (4 O), Ga at 1.89 Å (5 O), Zn at 1.97 Å (5 O)", "initial-state_shift_in_r²SCAN_eV": 0.04, "cross-section_in_Mb_at_every_0.5_eV_from_528_eV": {"r²SCAN, whole hole": "0.00 0.00 0.00 0.00 0.00 0.00 0.01 0.04 0.09 0.18 0.28 0.40 0.53 0.68 0.88 1.19 1.37 1.21 1.18 1.32 1.25 0.92 0.63 0.52 0.49 0.46 0.42 0.40 0.41 0.39 0.34 0.31 0.31 0.30 0.30 0.29 0.30 0.31 0.30 0.30 0.30"}, "peaks_in_eV_(and_Mb)": {"r²SCAN, whole hole": "535.9 (1.37), 537.6 (1.33)", "r²SCAN, half a hole": "538.0 (1.67)", "LAK, whole hole": "536.0 (1.36), 537.6 (1.27)"}, "edge_eV": {"r²SCAN, whole hole": 532.84, "r²SCAN, half a hole": 533.06, "LAK, whole hole": 532.82}, "mean_energy_eV": {"r²SCAN, whole hole": 538.66, "r²SCAN, half a hole": 539.12, "LAK, whole hole": 538.64}}, {"O": "atom 167", "neighbours_(and_how_many_O_each_metal_has)": "Ga at 1.81 Å (4 O), In at 2.08 Å (6 O), In at 2.17 Å (5 O)", "initial-state_shift_in_r²SCAN_eV": -0.21, "cross-section_in_Mb_at_every_0.5_eV_from_528_eV": {"r²SCAN, whole hole": "0.00 0.00 0.00 0.00 0.01 0.04 0.10 0.23 0.47 0.77 0.88 0.82 0.80 0.76 0.62 0.52 0.55 0.57 0.61 0.67 0.66 0.64 0.68 0.78 0.77 0.65 0.57 0.56 0.59 0.56 0.48 0.42 0.40 0.36 0.31 0.27 0.27 0.28 0.30 0.31 0.29"}, "peaks_in_eV_(and_Mb)": {"r²SCAN, whole hole": "532.9 (0.88), 537.6 (0.67), 539.7 (0.81), 542.1 (0.59)", "r²SCAN, half a hole": "534.2 (0.93), 539.5 (0.94), 541.8 (0.78)", "LAK, whole hole": "532.9 (0.85), 537.7 (0.65), 539.7 (0.79), 542.0 (0.57)"}, "edge_eV": {"r²SCAN, whole hole": 531.56, "r²SCAN, half a hole": 531.44, "LAK, whole hole": 531.54}, "mean_energy_eV": {"r²SCAN, whole hole": 538.53, "r²SCAN, half a hole": 538.8, "LAK, whole hole": 538.5}}, {"O": "atom 126", "neighbours_(and_how_many_O_each_metal_has)": "Ga at 1.89 Å (4 O), Zn at 1.91 Å (5 O), In at 2.11 Å (5 O), In at 2.29 Å (5 O)", "initial-state_shift_in_r²SCAN_eV": 0.4, "cross-section_in_Mb_at_every_0.5_eV_from_528_eV": {"r²SCAN, whole hole": "0.00 0.00 0.00 0.00 0.00 0.00 0.01 0.03 0.08 0.21 0.41 0.65 0.79 0.83 0.80 0.86 1.09 1.31 1.25 1.05 0.95 0.86 0.78 0.62 0.48 0.44 0.44 0.41 0.35 0.30 0.28 0.26 0.25 0.25 0.25 0.26 0.25 0.28 0.32 0.35 0.38"}, "peaks_in_eV_(and_Mb)": {"r²SCAN, whole hole": "536.6 (1.33)", "r²SCAN, half a hole": "537.2 (1.44)", "LAK, whole hole": "536.6 (1.28)"}, "edge_eV": {"r²SCAN, whole hole": 532.62, "r²SCAN, half a hole": 532.56, "LAK, whole hole": 532.6}, "mean_energy_eV": {"r²SCAN, whole hole": 538.48, "r²SCAN, half a hole": 538.83, "LAK, whole hole": 538.45}}, {"O": "atom 158", "neighbours_(and_how_many_O_each_metal_has)": "Ga at 1.95 Å (4 O), In at 2.15 Å (5 O), In at 2.18 Å (5 O), In at 2.25 Å (6 O)", "initial-state_shift_in_r²SCAN_eV": 0.78, "cross-section_in_Mb_at_every_0.5_eV_from_528_eV": {"r²SCAN, whole hole": "0.00 0.00 0.00 0.00 0.00 0.00 0.01 0.04 0.16 0.48 0.98 1.26 1.17 0.91 0.72 0.66 0.64 0.69 0.68 0.64 0.67 0.68 0.62 0.58 0.58 0.60 0.57 0.53 0.48 0.43 0.44 0.45 0.38 0.28 0.26 0.30 0.33 0.36 0.40 0.40 0.39"}, "peaks_in_eV_(and_Mb)": {"r²SCAN, whole hole": "533.6 (1.27), 536.7 (0.69), 538.3 (0.69)", "r²SCAN, half a hole": "533.6 (1.17), 538.2 (0.81), 540.3 (0.76)", "LAK, whole hole": "533.5 (1.21), 536.5 (0.68), 538.4 (0.65)"}, "edge_eV": {"r²SCAN, whole hole": 532.18, "r²SCAN, half a hole": 532.04, "LAK, whole hole": 532.13}, "mean_energy_eV": {"r²SCAN, whole hole": 538.56, "r²SCAN, half a hole": 538.77, "LAK, whole hole": 538.55}}, {"O": "atom 82", "neighbours_(and_how_many_O_each_metal_has)": "In at 2.07 Å (5 O), In at 2.18 Å (6 O), In at 2.25 Å (6 O)", "initial-state_shift_in_r²SCAN_eV": -0.47, "cross-section_in_Mb_at_every_0.5_eV_from_528_eV": {"r²SCAN, whole hole": "0.00 0.00 0.00 0.02 0.07 0.19 0.36 0.50 0.68 0.81 0.80 0.73 0.64 0.52 0.47 0.50 0.57 0.75 0.96 1.01 0.82 0.65 0.56 0.47 0.44 0.44 0.42 0.41 0.39 0.32 0.26 0.24 0.25 0.26 0.25 0.27 0.31 0.32 0.34 0.37 0.40"}, "peaks_in_eV_(and_Mb)": {"r²SCAN, whole hole": "532.7 (0.83), 537.3 (1.03)", "r²SCAN, half a hole": "533.3 (0.84), 537.3 (1.18)", "LAK, whole hole": "532.7 (0.79), 537.3 (0.98)"}, "edge_eV": {"r²SCAN, whole hole": 530.67, "r²SCAN, half a hole": 530.55, "LAK, whole hole": 530.61}, "mean_energy_eV": {"r²SCAN, whole hole": 537.89, "r²SCAN, half a hole": 537.95, "LAK, whole hole": 537.88}}, {"O": "atom 100", "neighbours_(and_how_many_O_each_metal_has)": "Ga at 1.90 Å (4 O), In at 2.22 Å (6 O), In at 2.32 Å (6 O)", "initial-state_shift_in_r²SCAN_eV": -0.29, "cross-section_in_Mb_at_every_0.5_eV_from_528_eV": {"r²SCAN, whole hole": "0.00 0.00 0.00 0.00 0.01 0.04 0.10 0.22 0.40 0.66 1.07 1.33 1.17 0.78 0.55 0.56 0.66 0.72 0.79 0.79 0.73 0.63 0.55 0.50 0.45 0.41 0.38 0.34 0.34 0.38 0.41 0.42 0.40 0.35 0.33 0.33 0.31 0.30 0.33 0.34 0.34"}, "peaks_in_eV_(and_Mb)": {"r²SCAN, whole hole": "533.5 (1.34), 537.2 (0.80), 543.5 (0.42)", "r²SCAN, half a hole": "533.8 (1.36), 537.4 (1.01), 543.2 (0.50)", "LAK, whole hole": "533.5 (1.33), 537.2 (0.75), 543.5 (0.43)"}, "edge_eV": {"r²SCAN, whole hole": 531.59, "r²SCAN, half a hole": 531.53, "LAK, whole hole": 531.59}, "mean_energy_eV": {"r²SCAN, whole hole": 538.1, "r²SCAN, half a hole": 538.28, "LAK, whole hole": 538.1}}, {"O": "atom 73", "neighbours_(and_how_many_O_each_metal_has)": "Ga at 1.82 Å (4 O), In at 2.07 Å (5 O), In at 2.09 Å (6 O)", "initial-state_shift_in_r²SCAN_eV": 0.04, "cross-section_in_Mb_at_every_0.5_eV_from_528_eV": {"r²SCAN, whole hole": "0.00 0.00 0.00 0.00 0.00 0.01 0.04 0.12 0.25 0.46 0.67 0.68 0.74 0.98 1.00 0.78 0.66 0.69 0.79 0.79 0.75 0.71 0.60 0.54 0.62 0.65 0.57 0.50 0.47 0.43 0.40 0.38 0.35 0.36 0.40 0.41 0.39 0.40 0.40 0.36 0.31"}, "peaks_in_eV_(and_Mb)": {"r²SCAN, whole hole": "534.8 (1.04), 537.2 (0.81), 540.3 (0.66), 545.3 (0.41)", "r²SCAN, half a hole": "534.8 (0.98), 537.8 (0.92), 540.1 (0.86), 546.4 (0.49)", "LAK, whole hole": "534.8 (1.02), 537.1 (0.78), 540.4 (0.63), 545.2 (0.40)"}, "edge_eV": {"r²SCAN, whole hole": 532.01, "r²SCAN, half a hole": 531.91, "LAK, whole hole": 531.96}, "mean_energy_eV": {"r²SCAN, whole hole": 538.81, "r²SCAN, half a hole": 539.11, "LAK, whole hole": 538.78}}, {"O": "atom 87", "neighbours_(and_how_many_O_each_metal_has)": "Zn at 2.00 Å (4 O), In at 2.10 Å (5 O), In at 2.16 Å (6 O), In at 2.53 Å (6 O)", "initial-state_shift_in_r²SCAN_eV": -0.01, "cross-section_in_Mb_at_every_0.5_eV_from_528_eV": {"r²SCAN, whole hole": "0.00 0.00 0.00 0.00 0.01 0.03 0.10 0.25 0.48 0.69 0.90 1.15 1.15 0.83 0.56 0.55 0.74 0.81 0.70 0.64 0.65 0.63 0.55 0.47 0.42 0.43 0.47 0.47 0.46 0.44 0.38 0.34 0.34 0.33 0.32 0.32 0.34 0.33 0.32 0.32 0.32"}, "peaks_in_eV_(and_Mb)": {"r²SCAN, whole hole": "533.7 (1.21), 536.4 (0.81), 541.2 (0.47)", "r²SCAN, half a hole": "533.7 (1.26), 536.3 (0.93), 541.8 (0.59)", "LAK, whole hole": "533.6 (1.21), 536.3 (0.78), 541.2 (0.47)"}, "edge_eV": {"r²SCAN, whole hole": 531.49, "r²SCAN, half a hole": 531.39, "LAK, whole hole": 531.44}, "mean_energy_eV": {"r²SCAN, whole hole": 538.16, "r²SCAN, half a hole": 538.28, "LAK, whole hole": 538.11}}], "mean_spectrum_of_those_atoms": {"cross-section_in_Mb_at_every_0.5_eV_from_528_eV": {"r²SCAN, whole hole": "0.00 0.00 0.00 0.00 0.01 0.04 0.09 0.18 0.33 0.53 0.75 0.88 0.87 0.78 0.70 0.70 0.78 0.84 0.87 0.86 0.81 0.72 0.62 0.56 0.53 0.51 0.48 0.45 0.44 0.41 0.37 0.35 0.33 0.31 0.30 0.31 0.31 0.32 0.34 0.34 0.34", "r²SCAN, half a hole": "0.00 0.00 0.00 0.01 0.03 0.06 0.12 0.22 0.35 0.51 0.69 0.84 0.88 0.81 0.74 0.78 0.83 0.91 1.00 1.04 1.03 0.94 0.81 0.74 0.70 0.67 0.62 0.60 0.57 0.52 0.47 0.44 0.40 0.37 0.36 0.35 0.36 0.38 0.39 0.38 0.37", "LAK, whole hole": "0.00 0.00 0.00 0.00 0.01 0.04 0.09 0.18 0.33 0.54 0.74 0.86 0.85 0.77 0.69 0.70 0.77 0.82 0.84 0.82 0.77 0.68 0.59 0.54 0.51 0.49 0.47 0.44 0.43 0.40 0.37 0.35 0.33 0.31 0.29 0.30 0.30 0.31 0.33 0.34 0.33"}, "peaks_in_eV_(and_Mb)": {"r²SCAN, whole hole": "533.7 (0.89), 537.2 (0.87)", "r²SCAN, half a hole": "533.9 (0.89), 537.6 (1.04)", "LAK, whole hole": "533.7 (0.88), 537.0 (0.84)"}, "edge_eV": {"r²SCAN, whole hole": 531.77, "r²SCAN, half a hole": 531.61, "LAK, whole hole": 531.75}, "mean_energy_eV": {"r²SCAN, whole hole": 538.4, "r²SCAN, half a hole": 538.64, "LAK, whole hole": 538.38}}, "run_times": ["r²SCAN ground state, with core levels and field gradients, in VASP (168 atoms): 842 s on 16 vCPUs (AMD EPYC).", "r²SCAN single point with a core hole, and its absorption at that density, in VASP, 8 runs (168 atoms): 1,344 to 3,581 s each on 16 vCPUs (AMD EPYC, Intel Xeon).", "r²SCAN single point with half a core hole, and its absorption at that density, in VASP, 8 runs (168 atoms): 1,695 to 2,834 s each on 16 vCPUs (AMD EPYC, Intel Xeon).", "LAK single point with a core hole, and its absorption at that density, in VASP, 8 runs (168 atoms): 1,672 to 3,143 s each on 16 vCPUs (AMD EPYC, Intel Xeon).", "LAK ground state, with core levels and field gradients, in VASP (168 atoms): 495 s on 16 vCPUs (Intel Xeon)."]}